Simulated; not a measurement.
{"reaction": "BMe2(OEt) → BHMe2 + MeCHO", "what": "β-Hydride elimination from OEt in ethoxydimethylborane, in the gas", "ligands": {"Me": "methyl", "OEt": "ethoxo"}, "about": "Each species is calculated as one uncharged molecule in vacuum, in its lowest form found, whatever its form in a real solid, liquid or vapour. Molecules are chosen to fill series, and some have never been made.", "series": ["β-Hydride elimination from OEt in MMe2(OEt), in the gas", "β-Hydride elimination from X in BMe2X, in the gas", "β-Hydride elimination from OEt in B(OEt)Z2, in the gas"], "method": {"program": "The DFT code, in Gaussian basis sets, with all electrons and scalar relativity (X2C).", "structures": "Shapes, conformers and spins were searched with the learned potential OrbMol-v2. The lowest few of each spin were then relaxed in PBE0-D3(BJ), which also gave the harmonic vibrations. That used x2c-TZVPPall on C and H, and the energies' basis on other atoms.", "energies": "Single points on those structures, each with a search for lower electronic states, in x2c-TZVPPall (quadruple zeta from K on) with added diffuse functions, and with no counterpoise correction. Open shells are unrestricted, and so is a singlet where that lowers it. Each species has the spin that is lowest in ωB97M-V, which is the main method. ωB97M(2) is a double hybrid.", "CCSD(T)": "On restricted Hartree–Fock orbitals, in x2c-TZVPPall, plus MP2's change on going to x2c-QZVPPall with added diffuse functions. Hf to Hg instead have cc-pwCVTZ-PP and cc-pwCVQZ-PP, with core potentials. The valence is correlated, with any shells just under it, and the rest is frozen. It isn't extrapolated to a complete basis.", "thermal_terms": "An ideal gas at 1 bar, of rigid rotors with PBE0-D3(BJ)'s unscaled harmonic vibrations. The entropy of modes under about 100 cm⁻¹ is damped by Grimme's formula. Only one conformer counts, so entropies and free energies of floppy molecules are rough. All the methods share these terms, and the spin–orbit shift.", "charges_and_bond_orders": "Intrinsic charges and spin populations come from the DFT code's own form of intrinsic atomic orbitals, and bond orders are Wiberg–Mayer indices in similar orbitals.", "spin_orbit_coupling": "Only degenerate radicals' first-order lowering is counted, from their PBE0 orbitals, or for a free atom from the DFT code's built-in PBE atom."}, "check_against_measurements": "This kind of step is unchecked, as the check had no such case. On 16 measured enthalpies of reductive elimination (of H2, CH4, SiH4 or a halogen, mostly from groups 13 and 14), ωB97M-V is off by a mean of 11 kJ/mol (3.7%), and passes the marks that were set beforehand.", "check_of_the_search": "Of 139 random reactions that were searched again, with 2.5 times the effort and other random starts, 0 of 263 species and 2 of 32 saddles came out over 4 kJ/mol lower. The largest fall in a barrier was 41 kJ/mol (13%). The reaction enthalpies moved by a mean of 0.1 kJ/mol (0.04%). That leaves out 1 whose repeat hadn't ended.", "products_less_reactants": {"enthalpy_at_298_K_kJ_per_mol": {"ωB97M-V": 207.4, "PBE0-D3(BJ)": 212.0, "r²SCAN-D4": 208.5, "ωB97M(2)": 207.7, "CCSD(T)": 208.9}, "agreement": "The 5 values agree on its sign. They span 5 kJ/mol, or 2% of ωB97M-V's.", "its_parts_kJ_per_mol": {"ωB97M-V electronic energy": 226.8, "spin–orbit shift": 0.0, "PBE0-D3(BJ) zero-point energy": -22.8, "heating to 298 K": 3.4}, "PBE0-D3(BJ)_entropy_at_298_K_J_per_mol_K": 177, "ωB97M-V_Gibbs_energy_at_1_bar_kJ_per_mol": {"298 K": 155, "500 K": 118, "700 K": 81}, "D3(BJ)_dispersion's_part_of_PBE0's_value_kJ_per_mol": 8.0}, "barrier": {"path": "One step, in the reactant's spin, in which a hydrogen moves from the ligand's β carbon to the centre, through a four-membered ring. No other mechanism was searched, and one may be faster.", "search": "It's the lowest found in 16 tries with the learned potential OrbMol-v2, refined in PBE0-D3(BJ). It was followed downhill to both sides in PBE0-D3(BJ) too.", "check_against_measurements": "This reaction counts as unchecked, as the check had too few cases like it. A check on 9 measured activation energies (of β-hydride elimination from alkyls of B, Al and Ga, and of the decay of SiH4, Si2H6 and GeH4) missed its marks, as only 5 gave a saddle in PBE0. With ωB97M-V added for such saddles, 9 of the same cases give one, and ωB97M-V is off by a mean of 10 kJ/mol (6.3%), and most on Si2H6, whose saddle lies under its products. Its changes between like molecules are 83% off, and too few are clear for a verdict.", "from_the_separate_reactants_to_the_saddle_without_tunnelling": {"enthalpy_at_298_K_kJ_per_mol": {"ωB97M-V": 220.5, "PBE0-D3(BJ)": 219.1, "r²SCAN-D4": 212.3, "ωB97M(2)": 222.2, "CCSD(T)": 224.2}, "agreement": "The 5 values agree on its sign. They span 12 kJ/mol, or 5% of ωB97M-V's.", "its_parts_kJ_per_mol": {"ωB97M-V electronic energy": 234.6, "spin–orbit shift": 0.0, "PBE0-D3(BJ) zero-point energy": -13.7, "heating to 298 K": -0.4}, "PBE0-D3(BJ)_entropy_at_298_K_J_per_mol_K": 1, "ωB97M-V_Gibbs_energy_at_1_bar_kJ_per_mol": {"298 K": 220, "500 K": 219, "700 K": 218}, "D3(BJ)_dispersion's_part_of_PBE0's_value_kJ_per_mol": -3.0}, "saddle_in_PBE0-D3(BJ)": {"imaginary_wavenumber_cm⁻¹": 245, "breaking": [{"bond": "C–H", "length_Å": 2.03, "order": 0.06}, {"bond": "B–O", "length_Å": 1.914, "order": 0.34}], "forming": [{"bond": "B–H", "length_Å": 1.235, "order": 0.84}], "moving_hydrogen's_intrinsic_charge_e": -0.01, "centre's_intrinsic_charge_e": 0.18, "atoms_Å": "B 0.000 0.000 0.000; C 1.152 -1.006 0.380; H 2.123 -0.749 -0.050; H 0.894 -1.999 -0.004; H 1.274 -1.097 1.462; C -1.414 0.002 0.702; H -1.332 -0.051 1.790; H -2.032 0.866 0.448; H -1.959 -0.888 0.369; C 0.084 3.023 -1.233; C 0.860 1.974 -0.523; O 0.665 1.671 0.655; H 0.672 3.947 -1.196; H -0.873 3.194 -0.746; H -0.048 2.763 -2.283; H -0.059 0.295 -1.198; H 1.737 1.568 -1.055"}}, "rates": {"method": "Transition-state theory for this one path, with no tunnelling or recrossing. It's capped where the step or its reverse would outrun the collisions of hard spheres 5 Å across. It's the forward rate alone, in the high-pressure limit, so a small molecule at a reactor's pressure can be far slower, and a surface far faster. The rates aren't checked against measurements, and an error of 10 kJ/mol changes one 8-fold at 300 °C. The methods share their entropies, whose error can be tenfold too, and isn't in the spread.", "200 °C": {"log10_of_the_rate_per_s": {"ωB97M-V": -11.2, "PBE0-D3(BJ)": -11.1, "r²SCAN-D4": -10.3, "ωB97M(2)": -11.4, "CCSD(T)": -11.6}, "spread_across_methods_in_powers_of_ten": 1.3, "in_ωB97M-V": {"set_by": "the saddle", "ΔH_kJ_per_mol": 220, "log10_of_the_prefactor_of_exp(−ΔH/RT)_per_s": 13.1}}, "300 °C": {"log10_of_the_rate_per_s": {"ωB97M-V": -6.9, "PBE0-D3(BJ)": -6.8, "r²SCAN-D4": -6.1, "ωB97M(2)": -7.0, "CCSD(T)": -7.2}, "spread_across_methods_in_powers_of_ten": 1.1, "in_ωB97M-V": {"set_by": "the saddle", "ΔH_kJ_per_mol": 220, "log10_of_the_prefactor_of_exp(−ΔH/RT)_per_s": 13.2}}, "400 °C": {"log10_of_the_rate_per_s": {"ωB97M-V": -3.8, "PBE0-D3(BJ)": -3.7, "r²SCAN-D4": -3.2, "ωB97M(2)": -3.9, "CCSD(T)": -4.1}, "spread_across_methods_in_powers_of_ten": 0.9, "in_ωB97M-V": {"set_by": "the saddle", "ΔH_kJ_per_mol": 220, "log10_of_the_prefactor_of_exp(−ΔH/RT)_per_s": 13.3}}}, "species": [{"species": "BMe2(OEt)", "name": "ethoxydimethylborane", "formula": "C4H11BO", "spin": "singlet", "starts_relaxed": {"by the learned potential": 32, "by DFT, until clearly higher": 2}, "in_PBE0-D3(BJ)": {"bonds_to_the_centre": [{"ligand": "Me", "count": 2, "distances_Å": {"B–C": 1.576}, "bond_order": 1.0, "relaxed_force_constant_N_per_m": 359, "ligand's_intrinsic_charge_e": -0.16}, {"ligand": "OEt", "count": 1, "distances_Å": {"B–O": 1.361}, "bond_order": 1.2, "relaxed_force_constant_N_per_m": 618, "ligand's_intrinsic_charge_e": -0.17}], "angles_degrees": {"C–B–C": [123], "C–B–O": [116, 121]}, "centre's_charge_e": {"intrinsic": 0.49, "Bader": 2.12}, "dipole_moment_D": 1.32, "highest_filled_level_eV": -8.06, "orbital_gap_eV": 7.84, "zero_point_energy_kJ_per_mol": 390.0, "entropy_at_298_K_J_per_mol_K": 375, "strongest_harmonic_infrared_bands_[cm⁻¹,km/mol]": [[1181, 74], [1340, 164], [1373, 359], [1396, 84], [3137, 91]], "atoms_Å": "B 0.000 0.000 0.000; C 1.153 -1.045 -0.250; H 2.137 -0.603 -0.058; H 1.173 -1.365 -1.298; H 1.060 -1.937 0.369; C -1.160 -0.254 1.025; H -0.750 -0.413 2.028; H -1.881 0.562 1.071; H -1.692 -1.178 0.779; C 0.594 2.891 -2.209; C 0.946 1.545 -1.628; O -0.036 1.181 -0.674; H 0.556 3.649 -1.425; H -0.381 2.856 -2.697; H 1.340 3.193 -2.947; H 0.995 0.788 -2.417; H 1.930 1.580 -1.149"}}, {"species": "BHMe2", "name": "dimethylborane", "formula": "C2H7B", "spin": "singlet", "starts_relaxed": {"by the learned potential": 16, "by DFT, until clearly higher": 1}, "in_PBE0-D3(BJ)": {"bonds_to_the_centre": [{"ligand": "H", "count": 1, "distances_Å": {"B–H": 1.204}, "bond_order": 0.96, "relaxed_force_constant_N_per_m": 354, "ligand's_intrinsic_charge_e": 0.0}, {"ligand": "Me", "count": 2, "distances_Å": {"B–C": 1.557}, "bond_order": 1.06, "relaxed_force_constant_N_per_m": 380, "ligand's_intrinsic_charge_e": -0.13}], "angles_degrees": {"C–B–C": [123], "C–B–H": [118]}, "centre's_charge_e": {"intrinsic": 0.25, "Bader": 1.98}, "dipole_moment_D": 0.44, "highest_filled_level_eV": -8.64, "orbital_gap_eV": 8.03, "zero_point_energy_kJ_per_mol": 221.5, "entropy_at_298_K_J_per_mol_K": 289, "strongest_harmonic_infrared_bands_[cm⁻¹,km/mol]": [[982, 35], [1219, 42], [1331, 179], [2558, 161], [3132, 37]], "atoms_Å": "B 0.000 0.000 0.000; H 0.677 -0.490 -0.867; C 0.039 -0.641 1.418; H 0.971 -0.278 1.878; H 0.131 -1.729 1.409; H -0.776 -0.343 2.082; C -0.872 1.241 -0.353; H -1.757 0.836 -0.868; H -1.240 1.805 0.506; H -0.407 1.918 -1.073"}}, {"species": "MeCHO", "name": "acetaldehyde", "formula": "C2H4O", "smiles": "CC=O", "spin": "singlet"}], "run_times": ["search over shapes, conformers and spins, with the learned potential OrbMol-v2, 3 runs (7 to 17 atoms): 18 to 146 s each on 4 vCPUs (AMD EPYC).", "PBE0-D3(BJ) relaxations and vibrations, in the DFT code (17 atoms): 32 s on 8 vCPUs (AMD EPYC).", "single points in four functionals, with PBE0's charges and bond orders, in the DFT code, 2 runs (17 atoms): 38 to 79 s each on 8 vCPUs (AMD EPYC).", "PBE0-D3(BJ) relaxations and vibrations, in the DFT code, 2 runs (7 to 10 atoms): 12 to 23 s each on 4 vCPUs (AMD EPYC).", "single points in four functionals, with PBE0's charges and bond orders, in the DFT code, 2 runs (7 to 10 atoms): 18 to 27 s each on 4 vCPUs (AMD EPYC).", "CCSD(T) in a triple-zeta basis, and MP2 in a quadruple-zeta one, in the DFT code, 2 runs (17 atoms): 92 to 101 s each on 16 vCPUs (AMD EPYC).", "CCSD(T) in a triple-zeta basis, and MP2 in a quadruple-zeta one, in the DFT code (10 atoms): 8 s on 8 vCPUs (AMD EPYC).", "CCSD(T) in a triple-zeta basis, and MP2 in a quadruple-zeta one, in the DFT code (7 atoms): 10 s on 4 vCPUs (AMD EPYC).", "search for the saddle point, with the learned potential OrbMol-v2 (17 atoms): 193 s on 4 vCPUs (AMD EPYC).", "PBE0-D3(BJ) saddle search and vibrations, in the DFT code (17 atoms): 159 s on 8 vCPUs (AMD EPYC)."]}